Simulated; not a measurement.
{"formula": "In2VBr5", "space_group": "Fmm2", "property": "electric field gradients and quadrupole couplings", "method": {"name": "r²SCAN+U+rVV10 (U = 1 eV on V)", "program": "dft", "known_error": "In our tests on 74 crystals, none a known magnet or with a U, 83 quadrupole couplings lay typically 10% from the measured ones, but small ones can be far off, and in four salts with nearly degenerate d orbitals Fe's Mössbauer splittings were mostly 1.6 to 3 times too large."}, "notes": ["The gradients are for atoms at rest. Vzz is the tensor's principal value of largest size. A coupling is the size of eQVzz/h, for the isotope's tabulated quadrupole moment Q (Stone, IAEA, INDC(NDS)-0833, 2021). A site's number counts its element's sites in the structure's order.", "Spin–orbit coupling is left out, which can move the gradients at and beside In. In our tests it moved some heavy elements' by next to nothing, and Bi's in Bi₂Se₃ by over half.", "The gradients are those of the magnetic state, whose order, uneven filling of the orbitals or slight distortion can give a site a gradient or an asymmetry that the structure's symmetry forbids. Where it makes a site's atoms differ, the largest is given. An NQR line leaves out the hyperfine field of that order, which would split it.", "The remaining notes are on the crystal's structure and ground state.", "In our tests on five chlorides and bromides, the gap in r²SCAN with a U was up to 1.5 eV too narrow.", "r²SCAN+U+rVV10 can choose the wrong magnetic order, or give one to a crystal that really has none."], "caution": "Some of these results are doubtful; see the notes after them.", "structure": {"cell": {"a": 10.308, "b": 10.934, "c": 9.82}, "sites": [["In", "8b", 0.25, 0.25, 0], ["V", "4a", 0, 0, 0.2322], ["Br", "4a", 0, 0, 0.4709], ["Br", "8c", 0, 0.2338, 0.2025], ["Br", "8d", 0.229, 0, 0.1674]], "relaxed_in": "r²SCAN+U+rVV10 (U = 1 eV on V)", "starting_structure": "a calculated one from the Alexandria database"}, "values": {"sites": {"In": {"Vzz_1e21_V_per_m2": -1.07, "asymmetry": 0.6, "isotope": "115In", "quadrupole_coupling_size_MHz": 20.0, "highest_NQR_line_MHz": 3.23}, "V": {"Vzz_1e21_V_per_m2": -10.1, "asymmetry": 0.67, "isotope": "51V", "quadrupole_coupling_size_MHz": 12.7, "highest_NQR_line_MHz": 2.59}, "Br1": {"Vzz_1e21_V_per_m2": -18.0, "asymmetry": 0.96, "Vzz_axis": "along b", "isotope": "79Br", "quadrupole_coupling_size_MHz": 134, "highest_NQR_line_MHz": 76.7}, "Br2": {"Vzz_1e21_V_per_m2": 9.61, "asymmetry": 0.14, "Vzz_axis": "towards a neighbouring V", "isotope": "79Br", "quadrupole_coupling_size_MHz": 71.7, "highest_NQR_line_MHz": 36.0}, "Br3": {"Vzz_1e21_V_per_m2": 11.8, "asymmetry": 0.71, "Vzz_axis": "towards a neighbouring V", "isotope": "79Br", "quadrupole_coupling_size_MHz": 87.8, "highest_NQR_line_MHz": 47.5}}}, "ground_state": {"method": "r²SCAN+U+rVV10", "program": "dft", "energy_above_hull_meV_per_atom": 180, "magnetic_order": "antiferromagnetic"}, "notes_on_the_results": {"notes": ["By Löwdin's projections, Br1's p orbital along the axis of Vzz holds 1.88 electrons, and the two across it 1.72 each on average; Br2's p orbital along the axis of Vzz holds 1.76 electrons, and the two across it 1.83 each on average; Br3's p orbital along the axis of Vzz holds 1.70 electrons, and the two across it 1.82 each on average. These counts move charge from anions to cations, so they compare only between sites with like neighbours, and to about 0.03 electron. In our tests an imbalance of under 0.2 electron followed the gradient poorly.", "Where the asymmetry is near 1, Vzz's sign and axis say little.", "The remaining notes are on the crystal's structure and ground state.", "The crystal's relaxation moved far from the starting structure.", "The electrons with a U may settle in several states, and this is the lowest that a search found in this cell."]}, "run_times": {"this_property": ["r²SCAN+U+rVV10 single point with electric field gradients (16 atoms, 72 k-points, spin-polarised): 52 s on 16 vCPUs (Intel Xeon).", "r²SCAN+U+rVV10 single point (16 atoms, 72 k-points, spin-polarised): 59 s on 16 vCPUs (Intel Xeon).", "Together these used 30 vCPU-minutes."]}}